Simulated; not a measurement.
{"formula": "GdScO3", "space_group": "Pnma", "property": "the band gap in LAK, TASK, mTASK or HLE17, semilocal stand-ins for a hybrid", "method": {"name": "a meta-GGA made for gaps, starting from the crystal as relaxed in r²SCAN", "program": "VASP 6.6.1", "settings": {"functional": "HLE17"}, "run_in": "HLE17", "in_general": "Each meta-GGA is self-consistent on the ground state's structure and magnetic order, without spin–orbit coupling. In our tests against measured gaps, mean errors for s–p semiconductors and wide-gap insulators were: TASK +0.1 and −0.5 eV, mTASK +0.4 and +0.5, LAK −0.2 and −2.4, HLE17 −0.3 and −1.7, and r²SCAN −0.6 and −2.5. All were low for oxides with empty d shells, and TASK averaged −0.7 in oxides and fluorides. VASP gives the levels, and our own scripts find the band edges. Any check in GPAW calls Libxc through a wrapper of our own for LAK and HLE17, and makes some of its PAW files afresh.", "caveats": ["In an insulator, potentials of this kind put the f levels of Gd too near the Fermi level. So a real gap that involves them usually comes out too small, and is often missing where the shell holds electrons.", "HLE17's authors scaled its exchange and correlation empirically, partly to match semiconductors' measured band gaps, and this crystal may have been among those used."]}, "notes": ["In an insulator, potentials of this kind put the f levels of Gd too near the Fermi level. So a real gap that involves them usually comes out too small, and is often missing where the shell holds electrons."], "structure": {"cell": {"a": 5.75, "b": 7.944, "c": 5.479}, "sites": [["Gd", "4c", 0.0609, 0.25, 0.4819], ["Sc", "4a", 0, 0, 0], ["O", "4c", 0.4498, 0.25, 0.6221], ["O", "8d", 0.1953, 0.5638, 0.6929]], "relaxed_in": "r²SCAN", "starting_structure": "a measured one from the Crystallography Open Database"}, "values": {"band_gap_in_HLE17_in_eV": 2.31, "excess_of_the_least_direct_gap_over_the_band_gap_in_HLE17_in_eV": 0}, "notes_on_the_results": {"notes": ["Band gap in HLE17, by VASP, on the structure and in the magnetic order that r²SCAN gave: 2.31 eV, direct, at Γ.", "Band gap in r²SCAN itself, by our DFT code in the ground state: 4.62 eV, direct, at Γ.", "Moments within atomic spheres in HLE17: Gd 6.85 μB (r²SCAN has 6.85)."]}, "run_times": {"this_calculation": ["VASP, HLE17 ground state and band-edge search, including its r²SCAN start (20 atoms, 36 k-points, spin-polarised): 58 min on 16 vCPUs (AMD EPYC)."]}}